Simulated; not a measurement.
{"formula": "Sr2GaSbO6", "space_group": "I4/m", "property": "point defect", "of": {"defect": "Mg on Ga's site"}, "method": {"name": "r²SCAN supercell at one k-point, searched from several starting structures in PBEsol, relaxed in VASP, given its energies by single points in our DFT code, corrected for its size, and set against HSE06's band edges", "program": "VASP 6.6.1 for the supercells' structures, with our DFT code for their energies, our DFT code for the band edges and the permittivity, and pydefect 0.10.1 for the correction", "known_error": "Twenty-four acceptors' levels were 0.26 eV from measured ones on average, and mostly too deep, and localised holes were up to 0.8 eV too deep; formation energies were 0.5 eV off for Schottky and Frenkel pairs, nearly all in halides, and a like calculation of neutral oxygen vacancies was 0.8 eV off. All those tests but the oxygen vacancies' had VASP's energies for the supercells, and not our DFT code's. The cells weren't relaxed again in our DFT code, which would usually change the energies only slightly. A capture's relaxation and emission peak are more sensitive to that."}, "notes": ["Charges from +1 to −1 were calculated, in a supercell of 60 atoms whose images lie 9.6 Å apart. There, at one mean-value k-point, away from Γ, VASP relaxed nine defect structures with PBEsol, and then, with r²SCAN, the best at each charge that the defect held. A relaxation stops, often at its first step in the second functional, once it is predicted to gain under 4 meV more in the first or 8 meV in the second, and that gain is counted. One that runs out of steps may have up to 50 meV left. The size correction (after Kumagai and Oba) uses a static permittivity of 17.3 to 17.6 by axis.", "The remaining notes are on the crystal's structure and ground state.", "The gap in r²SCAN is typically 20 to 30% too narrow, by our tests."], "caution": "Some of these results are doubtful; see the notes after them.", "structure": {"cell": {"a": 5.535, "c": 7.961}, "sites": [["Sr", "4d", 0, 0.5, 0.25], ["Ga", "2a", 0, 0, 0], ["Sb", "2b", 0, 0, 0.5], ["O", "4e", 0, 0, 0.2513], ["O", "8h", 0.2151, 0.2847, 0]], "relaxed_in": "r²SCAN", "starting_structure": "a calculated one from the Materials Project"}, "values": {"host_band_gap_eV": 3.23, "stable_charges": null, "transition_levels": [{"charges": "0/-1", "above_valence_band_eV": null, "below_conduction_band_eV": null}], "formation_energy_with_fermi_level_at_valence_band_top_eV": {"+1": null, "0": 1.04, "-1": 1.72}, "formation_energy_with_fermi_level_in_mid_gap_eV": 0.11, "growth_for_these_energies": {"favours_the_defect": "most", "chemical_potentials_from_elements_at_0_K_eV": {"Mg": -4.87, "Ga": -3.95}, "in_equilibrium_with": ["O₂ gas at 1000 K and 1 bar", "solid Sr₃Ga₄O₉ from the Materials Project", "solid Sr₆Sb₂O₁₁ (structure by analogy)", "solid Sr₃MgSb₂O₉ from Alexandria"]}, "unpaired_electrons": {"0": 1, "-1": 0}, "capture_of_a_carrier": {"charge_before": 0, "captures": "electron", "zero_phonon_line_eV": 2.55, "relaxation_energy_eV": 0.86, "mean_phonon_energy_meV": 55, "huang_rhys_factor": 15.7, "classical_barrier_to_nonradiative_capture_eV": 0.83, "emission_peak_if_radiative_eV": 1.69, "emission_width_at_300_K_eV": 0.58}}, "ground_state": {"method": "r²SCAN", "program": "our DFT code", "energy_above_hull_meV_per_atom": 0, "magnetic_order": "none"}, "notes_on_the_results": {"notes": ["Aligned by the mean electrostatic potential, HSE06's valence-band top lies 0.84 eV below r²SCAN's, and its conduction-band bottom 0.22 eV above r²SCAN's, whose gap is 2.18 eV with the supercell's settings. These values leave out spin–orbit coupling, which hardly changes the ground state's gap. Unless it is said below, a deep level stays put while those edges move, so its depth changes by that edge's shift.", "The formation energies and levels are from single points in our DFT code with r²SCAN, at the same k-point, on the structures that VASP relaxed: the perfect cell's and the defect's at charges of +1 and −1, and also as the trapped hole distorts it. The elements' energies are our DFT code's too, as the chemical potentials are. The structures, the spins, the orbitals that decide which states count and the relaxation that follows a capture are VASP's. So are r²SCAN's own gap and band edges above, and the energy by which the perfect crystal traps a carrier, which therefore compares only roughly with the energies here.", "At the level (0/−1) the hole is localised on a pair of O that were 2.78 Å apart. Its energy is taken from the orbital that it empties, in the distorted cell with that orbital filled, since r²SCAN would spread it out, and moves with the valence-band top from r²SCAN to HSE06. It isn't known whether the defect can turn positive, since no starting structure put a second hole into the first one's distortion.", "At a charge of −1, it has 6 O at 2.02 to 2.05 Å, where Ga had 6 O at 1.98 to 2.00 Å. At a charge of 0 the defect has the localised hole. It is shared by two O, which close from 2.78 to 2.61 Å and hold 52% and 22% of its orbital.", "At a charge of +1 it or the atoms near it can rearrange, but the best such structure that was found didn't come out stable: it has 6 O at 1.91 to 2.09 Å, where Ga had 6 O at 1.98 to 2.00 Å, and one O atom has moved 1.0 Å off its site, and two O have formed a bond of 1.53 Å.", "At a charge of 0 the defect can capture an electron from the conduction-band bottom, which frees 2.55 eV. The atoms then move, by 2.0 amu^½ Å in mass-weighted distance, and give 0.86 eV to phonons, so the emission peaks at 1.69 eV. Of that relaxation, 0.37 eV is the correction for the cell's size, mostly for the ions' polarisation beyond it. The motion and its forces are only those within the cell. By the forces that set off that motion, the phonons' mean energy is 55 meV, and so the Huang–Rhys factor is 16. That makes the band 0.51 eV wide at half its height in the cold, and 0.58 eV at 300 K. The two states' parabolas cross 0.83 eV up, which is the classical barrier to capture without light. Any error in HSE06's gap passes into these energies. Stiff modes rule the phonons' mean energy, so the Huang–Rhys factor is a lower bound. In our tests in GaN, this method's emission peaks were 0.15 to 0.9 eV too low.", "By this method a hole also traps itself in the perfect crystal, by 0.35 eV, so no more than the rest of its depth binds it to the defect.", "O₂ is taken as no richer than at 1000 K and 1 bar, and all else is at 0 K. With the Fermi level less than 1.51 eV below the conduction-band bottom its energy is below zero, so it would form until it had pushed the Fermi level back.", "Only the nearest neighbours are listed, so longer bonds may be left out. HSE06 often makes so wide a gap too narrow, by a few tenths of an eV or, in the widest, by over 2 eV, so levels may lie further from one edge or both than is given, and one just inside the true gap may be missed. The edges' error also passes into the formation energies of charged states, and of those with a shallow or localised carrier.", "With two or more holes, this defect may have a lower structure than the search found, since two O atoms can then bond, and not every pair was tried. So the values that this is likeliest to change aren't given, and the others are for the structures that were found."]}, "run_times": {"this_property": ["Our DFT code, HSE06 single point with band energies (10 atoms, 4×4×4 k-mesh, bands at 2 k-points): 12 s on 16 vCPUs (AMD EPYC).", "Our DFT code, r²SCAN single point with band energies, 2 runs (10 atoms, 6×6×6 k-mesh): 12 s (bands at 4 k-points) and 19 s (bands at 16 k-points) on 4 vCPUs (Intel Xeon).", "Our DFT code, r²SCAN DFPT Γ-point phonons, permittivity and Born charges with their ground state (10 atoms, 5×5×5 k-mesh, further k-points of its own for the field's response): 45 s on 4 vCPUs (AMD EPYC 9R45).", "pydefect, finite-size charge corrections, 16 runs: 2 to 4 s each on 4 vCPUs (AMD EPYC), summing to 51 s.", "Our DFT code, r²SCAN single point, 4 runs (60 atoms, 1 k-point): from 20 s to 28 s (both of those: charged cell) on 4 vCPUs (Intel Xeon), summing to 99 s.", "Its runs, timed or not, include those on the perfect crystal, and any on an element, but not those behind its hull of competing phases."]}}